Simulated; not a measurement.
{"formula": "Ca2Ge", "space_group": "Pnma", "property": "relaxed structure and ground state", "method": {"name": "PBE+D3", "program": "dft", "in_general": "The crystal is relaxed with density functional theory in a plane-wave PAW code, using PBE+D3, with spin. That is PBE, a GGA functional, with the D3(BJ) correction for dispersion forces. DFT starts from a learned potential's guess (PET-MAD or PET-OMat) where that lies near the starting structure, and from the starting structure too where the guess goes far. A few collinear magnetic orders are tried wherever a moment survives, and the relaxation keeps the starting symmetry unless such an order lowers it. All this is at 0 K, for perfectly ordered crystals, without zero-point energy, spin–orbit coupling or a Hubbard U.", "caveats": ["This is the usual orthorhombic Ca₂Ge. A hexagonal structure has also been reported, whose bonds are implausible."]}, "values": {"volume_Å3_per_atom": 26.76, "density_g_per_cm3": 3.16, "formation_energy_eV_per_atom": -0.679, "band_gap_eV": 0.18, "least_direct_gap_eV": 0.18, "magnetic_order": "none"}, "structure": {"cell": {"a": 7.459, "b": 4.805, "c": 8.958}, "sites": [["Ca", "4c", 0.0191, 0.25, 0.1822], ["Ca", "4c", 0.1583, 0.25, 0.5748], ["Ge", "4c", 0.251, 0.25, 0.896]], "relaxed_in": "PBE+D3", "starting_structure": "a calculated one from the Materials Project", "before_relaxation": {"space_group": "Pnma", "cell": {"a": 7.649, "b": 4.851, "c": 9.014}, "sites": [["Ca", "4c", 0.0182, 0.25, 0.1783], ["Ca", "4c", 0.1544, 0.25, 0.5762], ["Ge", "4c", 0.2535, 0.25, 0.8978]]}}, "notes_on_the_results": {"notes": ["Relaxed Ca₂Ge: space group Pnma, 12 atoms in the primitive cell, 26.76 Å³ per atom, 3.16 g/cm³", "Neighbours: Ca1 has 5 Ge (1 at 3.09, 2 at 3.21 and 2 at 3.52 Å) and 8 Ca at 3.50 to 3.92 Å. Ca2 has 4 Ge (1 at 2.96, 2 at 2.97 and 1 at 3.05 Å) and 8 Ca at 3.50 to 3.67 Å. Ge has 9 Ca at 2.96 to 3.52 Å.", "Formation energy: −0.679 eV per atom, from fcc Ca (space group Fm-3m) and Ge (space group Fd-3m).", "Magnetism: no moments survive from a start with parallel spins.", "Band gap (PBE+D3): 0.18 eV, direct, at Γ."]}, "run_times": {"this_calculation": ["PBE+D3 single point, 4 runs (12 atoms): from 8 s (54 k-points, light settings) to 15 s (120 k-points) on 4 vCPUs (Intel Xeon), summing to 50 s.", "PBE+D3 relaxation (12 atoms, 60 k-points, 5 steps): 15 s on 4 vCPUs (Intel Xeon).", "PBE+D3 single point with band energies (12 atoms, 90 k-points, bands at 105 k-points): 8 s on 16 vCPUs (AMD EPYC).", "PBE+D3 single point with band energies (12 atoms, 90 k-points, bands at 4 k-points): 15 s on 4 vCPUs (Intel Xeon).", "s-dftd3, D3 dispersion energies at several volumes (12 atoms): 1 s on 4 vCPUs (Intel Xeon).", "Together these used 7.5 vCPU-minutes."]}}